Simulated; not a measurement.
{"material": "amorphous Ge₅₅Zr₂₈Si₁₇ oxide", "family": "optical oxide films and glasses", "design": {"base": "Ge", "second": "Si", "second_percent": 17, "third": "Zr", "third_percent": 28, "fourth": null, "fourth_percent": 0}, "nominal_atomic_percent": {"Ge": 18.33, "O": 66.67, "Si": 5.67, "Zr": 9.33}, "method": "One cell of this glass, which learned potentials quenched from the melt and DFT then relaxed. One cell's values scatter about the glass's. Springs kept the hot anions from pairing. So fast a quench leaves more disorder than a real glass has, and the composition may really crystallise or unmix. VASP then calculated the cells in r²SCAN+rVV10 at one k-point, without spin. A cell counts as relaxed if no force is over 0.15 eV/Å. A learned potential proposes how the ions follow a strain or a field, and directions in which it slides are pinned. That can leave one cell's modulus a fifth too high. The moduli are Voigt's averages, an upper bound. Neighbours are counted within 1.32 times the cation's usual distance to its three nearest anions, and their means are over the cations. The mean bond length averages each kind of bond's median. The formation energy is from the elements' crystals and molecules, whose runs had their own cutoff and k-meshes, with no correction. The electrons' responses are plain r²SCAN's. The spectrum is of independent electrons on a finer mesh, with the empty bands raised by HSE06's shift. Tauc's line is fitted where α is 30,000 to 200,000 per cm, and no gap is given where it ends well below the cells' lowest transitions. The index is at 633 nm, from ε∞ in a finite field, with that spectrum's dispersion.", "check_against_measurements": {"summary": "Against measurements on dense films and bulk glasses of oxides and oxynitrides, this method's mean error, and its root-mean-square error in a change, were: density 1% low and 5% (45 cases); Young's modulus 18% low and 21% (29 cases); index 1% high and 3% (34 cases); dielectric constant κ 3% low and 37% (76 cases); Tauc gap 13% low and 23% (31 cases, and 1 with no value). Over amorphous materials of all sorts, they were 1% high and 2% for 50 bond lengths, and 1% high and 13% for 53 coordination numbers. No formation energy or thermal conductivity was compared.", "properties": {"density": {"bar": "met", "least_change_taken_as_resolved": "12%"}, "Young's modulus": {"bar": "missed, with an error in a change of 21% (23% among films), against a bar of 11% and 64% for predicting no change", "least_change_taken_as_resolved": "26%"}, "refractive index": {"bar": "missed, with an error in a change of 4.1% among films, against a bar of 3.5% and 19% for predicting no change", "least_change_taken_as_resolved": "7%"}, "dielectric constant κ": {"bar": "missed, with an error in a change of 37% (45% among films), against a bar of 15% and 90% for predicting no change", "least_change_taken_as_resolved": "57%"}, "Tauc gap": {"bar": "missed, with an error in a change of 23%, against a bar of 9% and 39% for predicting no change", "least_change_taken_as_resolved": "26%"}, "mean bond length": {"bar": "missed, with an error in a change of 2.7% among films, against a bar of 2% and 22% for predicting no change", "least_change_taken_as_resolved": "4%"}, "mean coordination number": {"bar": "missed, with an error in a change of 13% (15% among films), against a bar of 10% and 69% for predicting no change", "least_change_taken_as_resolved": "17%"}}}, "atoms_in_the_cell": {"Ge": 18, "O": 66, "Si": 6, "Zr": 9}, "density_g_per_cm3": 4.232, "youngs_modulus_gpa": 93.788, "mean_coordination": 4.758, "mean_bond_length_angstrom": 1.881, "formation_energy_ev_per_atom": -2.448, "bulk_modulus_gpa": 72.441, "shear_modulus_gpa": 36.515, "failures": [], "structure_from_the_learned_potential": {"cubic_cell_side_angstrom": 11.008, "positions_angstrom": {"Ge": [[0.008, 8.934, 9.605], [6.637, 3.291, 10.64], [3.694, 2.552, 9.308], [10.747, 2.865, 10.441], [8.104, 3.362, 7.747], [10.403, 6.515, 3.566], [3.434, 1.856, 1.323], [6.325, 0.493, 1.338], [6.111, 10.509, 4.37], [4.161, 8.765, 6.43], [5.387, 7.681, 9.175], [2.813, 10.398, 3.274], [1.744, 7.183, 5.351], [8.025, 9.249, 8.457], [5.071, 5.174, 5.363], [6.642, 2.521, 5.413], [9.443, 0.85, 8.746], [0.625, 8.934, 1.53]], "O": [[7.883, 3.622, 9.445], [4.468, 4.909, 6.994], [9.255, 8.628, 9.532], [2.405, 1.053, 2.547], [7.837, 10.207, 4.91], [4.076, 6.462, 1.624], [10.949, 9.807, 0.152], [0.709, 2.211, 9.11], [3.709, 5.544, 4.38], [6.404, 6.306, 9.561], [3.189, 10.116, 6.99], [6.281, 6.42, 5.414], [8.812, 7.418, 3.825], [1.797, 5.3, 1.064], [0.357, 7.115, 10.179], [10.285, 6.196, 8.029], [6.898, 4.708, 0.615], [0.11, 2.986, 1.097], [6.667, 0.685, 3.06], [3.861, 9.384, 2.287], [4.003, 3.345, 1.965], [2.108, 0.004, 4.912], [4.32, 10.776, 4.277], [3.061, 2.482, 5.068], [5.732, 9.26, 5.822], [7.06, 1.844, 0.494], [8.687, 4.666, 6.764], [1.229, 6.667, 3.722], [10.447, 6.002, 5.356], [3.283, 8.039, 5.111], [8.211, 2.232, 4.843], [2.032, 8.337, 0.759], [1.289, 8.96, 8.449], [10.629, 10.677, 8.309], [6.748, 9.843, 0.963], [9.358, 2.152, 7.582], [3.13, 5.91, 9.169], [10.796, 4.497, 9.853], [6.398, 9.068, 9.033], [10.678, 0.365, 5.313], [2.534, 3.699, 8.155], [5.825, 0.971, 5.614], [8.886, 6.114, 10.442], [5.75, 3.753, 4.586], [10.436, 2.256, 3.432], [6.499, 8.757, 3.32], [7.119, 7.278, 0.996], [9.2, 10.404, 2.463], [8.252, 8.34, 6.995], [4.635, 0.668, 0.913], [10.36, 7.766, 2.038], [5.041, 3.439, 9.936], [1.159, 9.751, 2.968], [0.687, 8.506, 5.804], [4.048, 1.463, 8.064], [6.556, 2.992, 7.107], [0.257, 3.944, 6.863], [1.448, 1.576, 6.774], [7.946, 11.002, 8.526], [1.384, 3.689, 3.34], [4.481, 7.579, 7.675], [2.721, 2.152, 10.721], [9.551, 1.589, 10.346], [2.023, 6.04, 6.691], [4.419, 8.011, 10.585], [10.108, 4.97, 2.725]], "Si": [[3.077, 5.321, 7.693], [1.119, 2.867, 7.701], [10.941, 3.58, 2.587], [10.282, 6.014, 9.647], [10.211, 5.229, 6.732], [7.344, 6.101, 10.894]], "Zr": [[2.584, 6.676, 10.966], [3.001, 4.929, 2.621], [1.227, 1.826, 4.552], [9.14, 0.611, 4.115], [7.422, 7.994, 5.267], [5.133, 8.187, 1.538], [8.316, 8.741, 2.124], [3.769, 0.985, 6.08], [0.986, 10.19, 6.763]]}}, "structure_relaxed_by_dft": {"cubic_cell_side_angstrom": 10.957, "positions_angstrom": {"Ge": [[10.936, 8.932, 9.545], [6.607, 3.274, 10.598], [3.657, 2.54, 9.291], [10.737, 2.839, 10.404], [8.056, 3.349, 7.688], [10.364, 6.487, 3.519], [3.391, 1.877, 1.335], [6.284, 0.496, 1.316], [6.098, 10.446, 4.355], [4.153, 8.72, 6.399], [5.329, 7.598, 9.111], [2.793, 10.34, 3.29], [1.787, 7.114, 5.296], [7.96, 9.207, 8.439], [5.032, 5.151, 5.35], [6.607, 2.529, 5.331], [9.38, 0.85, 8.735], [0.618, 8.932, 1.514]], "O": [[7.844, 3.602, 9.391], [4.456, 4.835, 6.982], [9.171, 8.569, 9.537], [2.387, 1.063, 2.573], [7.83, 10.152, 4.897], [4.037, 6.463, 1.655], [10.88, 9.811, 0.147], [0.682, 2.148, 9.048], [3.622, 5.554, 4.435], [6.402, 6.259, 9.483], [3.176, 10.055, 6.983], [6.242, 6.398, 5.413], [8.773, 7.386, 3.78], [1.748, 5.304, 1.084], [0.367, 7.098, 10.142], [10.277, 6.165, 7.983], [6.869, 4.691, 0.628], [0.174, 2.962, 1.104], [6.616, 0.681, 3.041], [3.844, 9.403, 2.235], [3.968, 3.363, 1.982], [2.101, 0.007, 4.915], [4.3, 10.687, 4.296], [3.076, 2.493, 5.086], [5.737, 9.212, 5.83], [7.066, 1.842, 0.51], [8.653, 4.66, 6.718], [1.251, 6.615, 3.661], [10.421, 5.973, 5.301], [3.285, 8.044, 5.041], [8.187, 2.252, 4.78], [2.04, 8.363, 0.748], [1.287, 8.904, 8.408], [10.533, 10.578, 8.287], [6.712, 9.797, 0.933], [9.308, 2.127, 7.535], [3.15, 5.85, 9.16], [10.809, 4.464, 9.789], [6.304, 9.01, 8.924], [10.626, 0.347, 5.307], [2.504, 3.672, 8.134], [5.816, 0.967, 5.58], [8.873, 6.046, 10.403], [5.721, 3.771, 4.502], [10.402, 2.231, 3.414], [6.471, 8.718, 3.305], [7.085, 7.259, 0.96], [9.169, 10.362, 2.431], [8.261, 8.308, 6.976], [4.607, 0.72, 0.859], [10.317, 7.728, 1.995], [4.996, 3.444, 9.928], [1.135, 9.703, 2.982], [0.712, 8.435, 5.749], [4.056, 1.444, 8.066], [6.507, 3.004, 7.03], [0.26, 3.898, 6.788], [1.462, 1.536, 6.753], [7.867, 0.005, 8.543], [1.375, 3.692, 3.364], [4.406, 7.483, 7.615], [2.646, 2.18, 10.693], [9.512, 1.585, 10.337], [2.01, 6.004, 6.68], [4.387, 7.947, 10.534], [10.041, 4.938, 2.692]], "Si": [[3.073, 5.286, 7.673], [1.109, 2.832, 7.658], [10.897, 3.563, 2.581], [10.265, 5.978, 9.601], [10.183, 5.206, 6.68], [7.325, 6.064, 10.83]], "Zr": [[2.53, 6.673, 10.91], [2.967, 4.956, 2.631], [1.244, 1.842, 4.545], [9.117, 0.609, 4.09], [7.418, 7.953, 5.254], [5.112, 8.164, 1.535], [8.296, 8.699, 2.071], [3.772, 0.969, 6.087], [0.973, 10.118, 6.72]]}}, "run_times": ["melt and quench on the learned potential PET-MAD-S 1.6 (with VASP's single points, to correct its pressure), 6 runs (99 to 102 atoms): 6,003 to 13,571 s each on 4 vCPUs (AMD EPYC).", "r²SCAN+rVV10 relaxation in VASP, 6 runs (99 to 102 atoms): 756 to 1,842 s each on 16 vCPUs (AMD EPYC, Intel Xeon).", "r²SCAN response to a field in VASP, 4 runs (99 to 102 atoms): 1,855 to 2,905 s each on 16 vCPUs (AMD EPYC, Intel Xeon).", "r²SCAN+rVV10 force constants in VASP, 4 runs (99 to 102 atoms): 1,032 to 1,454 s each on 16 vCPUs (AMD EPYC).", "r²SCAN+rVV10 elastic constants in VASP, 6 runs (99 to 102 atoms): 1,416 to 2,978 s each on 16 vCPUs (AMD EPYC, Intel Xeon).", "HSE06 levels in VASP, 4 runs (99 to 102 atoms): 261 to 354 s each on 16 vCPUs (AMD EPYC, Intel Xeon).", "r²SCAN optical spectrum in VASP, 4 runs (99 to 102 atoms): 711 to 1,590 s each on 16 vCPUs (AMD EPYC, Intel Xeon).", "r²SCAN response to a field in VASP (again, by damped steps, as the Born charges had missed their sum rule), 3 runs (99 to 102 atoms): 1,853 to 3,643 s each on 16 vCPUs (AMD EPYC, Intel Xeon)."]}